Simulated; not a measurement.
{"reaction": "La(tBu)3 → LaH(tBu)2 + Me2C=CH2", "what": "β-Hydride elimination from tBu in tris(tert-butyl)lanthanum, in the gas", "ligands": {"tBu": "tert-butyl"}, "about": "Each species is calculated as one uncharged molecule in vacuum, in its lowest form found, whatever its form in a real solid, liquid or vapour. Molecules are chosen to fill series, and some have never been made.", "series": ["β-Hydride elimination from tBu in M(tBu)3, in the gas", "β-Hydride elimination from X in LaX3, in the gas"], "method": {"program": "The DFT code, in Gaussian basis sets, with all electrons and scalar relativity (X2C).", "structures": "Shapes, conformers and spins were searched with the learned potential OrbMol-v2. The lowest few of each spin were then relaxed in PBE0-D3(BJ), which also gave the harmonic vibrations. That used x2c-TZVPPall on C and H, and the energies' basis on other atoms.", "energies": "Single points on those structures, each with a search for lower electronic states, in x2c-TZVPPall (quadruple zeta from K on) with added diffuse functions, and with no counterpoise correction. Open shells are unrestricted, and so is a singlet where that lowers it. Each species has the spin that is lowest in ωB97M-V, which is the main method. ωB97M(2) is a double hybrid.", "CCSD(T)": "On restricted Hartree–Fock orbitals, in x2c-TZVPPall, plus MP2's change on going to x2c-QZVPPall with added diffuse functions. Hf to Hg instead have cc-pwCVTZ-PP and cc-pwCVQZ-PP, with core potentials. The valence is correlated, with any shells just under it, and the rest is frozen. It isn't extrapolated to a complete basis.", "thermal_terms": "An ideal gas at 1 bar, of rigid rotors with PBE0-D3(BJ)'s unscaled harmonic vibrations. The entropy of modes under about 100 cm⁻¹ is damped by Grimme's formula. Only one conformer counts, so entropies and free energies of floppy molecules are rough. All the methods share these terms, and the spin–orbit shift.", "charges_and_bond_orders": "Intrinsic charges and spin populations come from the DFT code's own form of intrinsic atomic orbitals, and bond orders are Wiberg–Mayer indices in similar orbitals.", "spin_orbit_coupling": "Its shift is that of self-consistent two-component PBE0, in a triple-zeta basis with spin–orbit core potentials on heavy atoms. A light degenerate radical has its first-order lowering instead, and a free F, Cl or Br atom has its hydride's shift plus that lowering (an atom's from the DFT code's built-in PBE atom)."}, "check_against_measurements": "This kind of step is unchecked, as the check had no such case. On 16 measured enthalpies of reductive elimination (of H2, CH4, SiH4 or a halogen, mostly from groups 13 and 14), ωB97M-V is off by a mean of 11 kJ/mol (3.7%), and passes the marks that were set beforehand.", "check_of_the_search": "Of 139 random reactions that were searched again, with 2.5 times the effort and other random starts, 0 of 263 species and 2 of 32 saddles came out over 4 kJ/mol lower. The largest fall in a barrier was 41 kJ/mol (13%). The reaction enthalpies moved by a mean of 0.1 kJ/mol (0.04%). That leaves out 1 whose repeat hadn't ended.", "products_less_reactants": {"enthalpy_at_298_K_kJ_per_mol": {"ωB97M-V": 95.5, "PBE0-D3(BJ)": 108.5, "r²SCAN-D4": 104.2, "ωB97M(2)": 99.4, "CCSD(T)": 97.2}, "agreement": "The 5 values agree on its sign. They span 13 kJ/mol, or 14% of ωB97M-V's.", "its_parts_kJ_per_mol": {"ωB97M-V electronic energy": 110.5, "spin–orbit shift": 0.0, "PBE0-D3(BJ) zero-point energy": -15.1, "heating to 298 K": 0.1}, "PBE0-D3(BJ)_entropy_at_298_K_J_per_mol_K": 190, "ωB97M-V_Gibbs_energy_at_1_bar_kJ_per_mol": {"298 K": 39, "500 K": -2, "700 K": -43}, "D3(BJ)_dispersion's_part_of_PBE0's_value_kJ_per_mol": 22.1}, "barrier": {"path": "One step, in the reactant's spin, in which a hydrogen moves from the ligand's β carbon to the centre, through a four-membered ring. No other mechanism was searched, and one may be faster.", "search": "It's the lowest found in 32 tries with the learned potential OrbMol-v2, refined in PBE0-D3(BJ). It was followed downhill to both sides in PBE0-D3(BJ) too.", "check_against_measurements": "This reaction counts as unchecked, as the check had too few cases like it. A check on 9 measured activation energies (of β-hydride elimination from alkyls of B, Al and Ga, and of the decay of SiH4, Si2H6 and GeH4) missed its marks, as only 5 gave a saddle in PBE0. With ωB97M-V added for such saddles, 9 of the same cases give one, and ωB97M-V is off by a mean of 10 kJ/mol (6.3%), and most on Si2H6, whose saddle lies under its products. Its changes between like molecules are 83% off, and too few are clear for a verdict.", "notes": ["In enthalpy the saddle lies below the separate products, so parting those takes more than this barrier."], "from_the_separate_reactants_to_the_saddle_without_tunnelling": {"enthalpy_at_298_K_kJ_per_mol": {"ωB97M-V": 48.5, "PBE0-D3(BJ)": 54.3, "r²SCAN-D4": 46.5, "ωB97M(2)": 48.3, "CCSD(T)": 44.6}, "agreement": "The 5 values agree on its sign. They span 10 kJ/mol, or 20% of ωB97M-V's.", "its_parts_kJ_per_mol": {"ωB97M-V electronic energy": 60.5, "spin–orbit shift": 0.1, "PBE0-D3(BJ) zero-point energy": -9.5, "heating to 298 K": -2.5}, "PBE0-D3(BJ)_entropy_at_298_K_J_per_mol_K": -11, "ωB97M-V_Gibbs_energy_at_1_bar_kJ_per_mol": {"298 K": 52, "500 K": 53, "700 K": 55}, "D3(BJ)_dispersion's_part_of_PBE0's_value_kJ_per_mol": -2.8}, "saddle_in_PBE0-D3(BJ)": {"imaginary_wavenumber_cm⁻¹": 355, "breaking": [{"bond": "C–H", "length_Å": 1.968, "order": 0.22}, {"bond": "La–C", "length_Å": 2.663, "order": 0.29}], "forming": [{"bond": "La–H", "length_Å": 2.149, "order": 0.65}], "moving_hydrogen's_intrinsic_charge_e": -0.23, "centre's_intrinsic_charge_e": 0.8, "atoms_Å": "La 0.000 0.000 0.000; C 2.313 0.328 1.994; C 2.301 -0.833 1.050; C 3.012 -0.606 -0.248; C 1.660 -2.001 1.327; H 1.838 0.096 2.946; H 1.807 1.232 1.590; H 3.336 0.666 2.186; H 2.565 0.208 -0.855; H 3.018 -1.498 -0.875; H 4.046 -0.289 -0.085; H -0.175 -2.052 0.615; H 1.242 -2.190 2.307; H 1.798 -2.872 0.702; C -1.833 2.861 1.308; C -1.506 1.390 1.406; C -1.089 0.995 2.809; C -2.658 0.513 0.964; H -2.132 3.147 0.295; H -2.658 3.161 1.977; H -0.973 3.482 1.577; H -1.922 1.049 3.530; H -0.731 -0.047 2.864; H -0.291 1.637 3.194; H -3.126 0.871 0.042; H -2.360 -0.549 0.790; H -3.454 0.416 1.717; C 1.174 0.482 -3.425; C 0.041 0.374 -2.434; C -0.811 -0.852 -2.658; C -0.810 1.623 -2.386; H 1.817 1.341 -3.209; H 0.828 0.606 -4.466; H 1.808 -0.410 -3.413; H -1.416 -1.157 -1.769; H -1.571 -0.732 -3.445; H -0.207 -1.727 -2.910; H -0.197 2.528 -2.325; H -1.476 1.737 -3.256; H -1.493 1.655 -1.515"}}, "rates": {"method": "Transition-state theory for this one path, with no tunnelling or recrossing. It's capped where the step or its reverse would outrun the collisions of hard spheres 5 Å across. It's the forward rate alone, in the high-pressure limit, so a small molecule at a reactor's pressure can be far slower, and a surface far faster. The rates aren't checked against measurements, and an error of 10 kJ/mol changes one 8-fold at 300 °C. The methods share their entropies, whose error can be tenfold too, and isn't in the spread.", "200 °C": {"log10_of_the_rate_per_s": {"ωB97M-V": 7.1, "PBE0-D3(BJ)": 6.5, "r²SCAN-D4": 7.3, "ωB97M(2)": 7.1, "CCSD(T)": 7.6}, "spread_across_methods_in_powers_of_ten": 1.1, "in_ωB97M-V": {"set_by": "the saddle", "ΔH_kJ_per_mol": 48, "log10_of_the_prefactor_of_exp(−ΔH/RT)_per_s": 12.4}}, "300 °C": {"log10_of_the_rate_per_s": {"ωB97M-V": 8.2, "PBE0-D3(BJ)": 7.6, "r²SCAN-D4": 8.3, "ωB97M(2)": 8.2, "CCSD(T)": 8.5}, "spread_across_methods_in_powers_of_ten": 0.9, "in_ωB97M-V": {"set_by": "the saddle", "ΔH_kJ_per_mol": 48, "log10_of_the_prefactor_of_exp(−ΔH/RT)_per_s": 12.5}}, "400 °C": {"log10_of_the_rate_per_s": {"ωB97M-V": 8.9, "PBE0-D3(BJ)": 8.5, "r²SCAN-D4": 9.1, "ωB97M(2)": 8.9, "CCSD(T)": 9.2}, "spread_across_methods_in_powers_of_ten": 0.8, "in_ωB97M-V": {"set_by": "the saddle", "ΔH_kJ_per_mol": 48, "log10_of_the_prefactor_of_exp(−ΔH/RT)_per_s": 12.6}}}, "species": [{"species": "La(tBu)3", "name": "tris(tert-butyl)lanthanum", "formula": "C12H27La", "spin": "singlet", "starts_relaxed": {"by the learned potential": 32, "by DFT, until clearly higher": 2}, "in_PBE0-D3(BJ)": {"bonds_to_the_centre": [{"ligand": "tBu", "count": 3, "distances_Å": {"La–C": 2.463}, "bond_order": 0.72, "relaxed_force_constant_N_per_m": 126, "ligand's_intrinsic_charge_e": -0.32}], "angles_degrees": {"C–La–C": [118, 119]}, "centre's_charge_e": {"intrinsic": 0.97, "Bader": 1.76}, "dipole_moment_D": 1.14, "highest_filled_level_eV": -5.04, "orbital_gap_eV": 3.97, "zero_point_energy_kJ_per_mol": 928.6, "entropy_at_298_K_J_per_mol_K": 618, "strongest_harmonic_infrared_bands_[cm⁻¹,km/mol]": [[2768, 389], [2945, 744], [2975, 621], [3043, 85], [3086, 157]], "atoms_Å": "La 0.000 0.000 0.000; C 2.777 -0.268 2.280; C 2.033 -0.849 1.102; C 2.917 -1.018 -0.116; C 1.331 -2.141 1.434; H 2.121 -0.124 3.145; H 3.211 0.707 2.039; H 3.613 -0.904 2.618; H 3.451 -0.095 -0.365; H 2.350 -1.308 -1.017; H 3.679 -1.805 0.007; H 0.508 -2.397 0.717; H 0.875 -2.119 2.427; H 1.971 -3.035 1.383; C -2.187 2.661 1.058; C -1.610 1.294 1.342; C -0.918 1.225 2.687; C -2.629 0.192 1.209; H -2.660 2.707 0.073; H -2.953 2.966 1.792; H -1.414 3.435 1.082; H -1.615 1.293 3.538; H -0.375 0.276 2.837; H -0.185 2.029 2.811; H -3.301 0.350 0.361; H -2.172 -0.821 1.062; H -3.254 0.038 2.102; C 1.218 0.675 -3.324; C 0.041 0.341 -2.439; C -0.474 -1.059 -2.658; C -1.082 1.350 -2.562; H 1.625 1.665 -3.091; H 0.961 0.690 -4.396; H 2.034 -0.044 -3.205; H -1.085 -1.447 -1.802; H -1.168 -1.162 -3.506; H 0.336 -1.778 -2.806; H -0.726 2.376 -2.424; H -1.590 1.316 -3.540; H -1.882 1.191 -1.819"}}, {"species": "LaH(tBu)2", "name": "bis(tert-butyl)hydridolanthanum", "formula": "C8H19La", "spin": "singlet", "starts_relaxed": {"by the learned potential": 32, "by DFT, until clearly higher": 3}, "in_PBE0-D3(BJ)": {"bonds_to_the_centre": [{"ligand": "H", "count": 1, "distances_Å": {"La–H": 2.145}, "bond_order": 0.85, "relaxed_force_constant_N_per_m": 92, "ligand's_intrinsic_charge_e": -0.36}, {"ligand": "tBu", "count": 1, "distances_Å": {"La–C": 2.445}, "bond_order": 0.74, "relaxed_force_constant_N_per_m": 126, "ligand's_intrinsic_charge_e": -0.31}, {"ligand": "tBu", "count": 1, "distances_Å": {"La–C": 2.434}, "bond_order": 0.76, "relaxed_force_constant_N_per_m": 135, "ligand's_intrinsic_charge_e": -0.29}], "angles_degrees": {"C–La–C": [118], "C–La–H": [114, 120]}, "centre's_charge_e": {"intrinsic": 0.96, "Bader": 1.8}, "dipole_moment_D": 2.92, "highest_filled_level_eV": -5.25, "orbital_gap_eV": 3.96, "zero_point_energy_kJ_per_mol": 630.2, "entropy_at_298_K_J_per_mol_K": 518, "strongest_harmonic_infrared_bands_[cm⁻¹,km/mol]": [[469, 206], [1261, 906], [2771, 122], [2952, 225], [2981, 316]], "atoms_Å": "La 0.000 0.000 0.000; H 1.160 0.574 1.710; C 0.745 -2.381 -1.443; C 1.101 -1.002 -1.940; C 0.173 -0.582 -3.059; C 2.562 -0.862 -2.295; H 0.558 -3.117 -2.238; H 1.513 -2.795 -0.783; H -0.217 -2.405 -0.869; H 0.418 0.413 -3.443; H -0.883 -0.547 -2.740; H 0.191 -1.272 -3.918; H 2.863 -1.504 -3.139; H 2.806 0.164 -2.585; H 3.212 -1.124 -1.454; C -1.731 2.350 0.775; C -1.926 1.430 -0.411; C -2.295 2.165 -1.678; C -2.880 0.307 -0.090; H -2.677 2.713 1.206; H -1.197 1.872 1.619; H -1.141 3.231 0.505; H -3.254 2.701 -1.599; H -2.382 1.485 -2.531; H -1.542 2.915 -1.939; H -3.189 -0.239 -0.986; H -2.454 -0.458 0.608; H -3.792 0.624 0.436"}}, {"species": "Me2C=CH2", "name": "isobutene", "formula": "C4H8", "smiles": "C=C(C)C", "spin": "singlet"}], "run_times": ["search over shapes, conformers and spins, with the learned potential OrbMol-v2, 3 runs (12 to 40 atoms): 18 to 319 s each on 4 vCPUs (AMD EPYC, Intel Xeon).", "PBE0-D3(BJ) relaxations and vibrations, in the DFT code, 2 runs (28 to 40 atoms): 650 to 748 s each on 16 vCPUs (AMD EPYC, Intel Xeon).", "single points in four functionals, with PBE0's charges and bond orders, in the DFT code, 3 runs (28 to 40 atoms): 216 to 555 s each on 16 vCPUs (AMD EPYC).", "PBE0-D3(BJ) relaxations and vibrations, in the DFT code (12 atoms): 16 s on 4 vCPUs (AMD EPYC).", "single points in four functionals, with PBE0's charges and bond orders, in the DFT code (12 atoms): 53 s on 4 vCPUs (AMD EPYC).", "PBE0 single points without and with spin–orbit coupling, in the DFT code, 2 runs (40 atoms): 44 to 53 s each on 16 vCPUs (AMD EPYC).", "CCSD(T) in a triple-zeta basis, and MP2 in a quadruple-zeta one, in the DFT code, 3 runs (28 to 40 atoms): 38 to 129 s each on one H200.", "PBE0 single points without and with spin–orbit coupling, in the DFT code (28 atoms): 27 s on 8 vCPUs (AMD EPYC).", "PBE0 single points without and with spin–orbit coupling, in the DFT code (12 atoms): 4 s on 4 vCPUs (AMD EPYC).", "CCSD(T) in a triple-zeta basis, and MP2 in a quadruple-zeta one, in the DFT code (12 atoms): 16 s on 8 vCPUs (AMD EPYC).", "search for the saddle point, with the learned potential OrbMol-v2 (40 atoms): 1,728 s on 4 vCPUs (AMD EPYC).", "PBE0-D3(BJ) saddle search and vibrations, in the DFT code (40 atoms): 1,276 s on 16 vCPUs (AMD EPYC)."]}